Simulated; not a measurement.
{"formula": "Cs2Pb3", "space_group": "C2/c", "property": "refractive index and optical absorption", "method": {"name": "r²SCAN by independent particles, moved to HSE06's gap, without excitons, local fields, phonons or spin–orbit coupling", "program": "dft", "known_error": "In our tests on 54 crystals with direct gaps over 1.2 eV, it missed the refractive index measured below the gap by 3% on average, while Abbe numbers were about a quarter too high, and absorption near the edge was often only half the measured."}, "notes": ["If p, d or f levels of Pb form a band edge, spin–orbit coupling mixes them, which can shrink the spread between polarisations.", "Coordinates of k are in the reciprocal axes of the conventional cell.", "The remaining notes are on the crystal's structure and ground state.", "Without spin–orbit coupling, the gap in r²SCAN of a compound of Pb, Bi or Po can be far wider than the real one, as it is in PbTe and Bi₂Te₃."], "values": {"refractive_index_at_long_wavelengths": 5.14, "electronic_permittivity": 32.9, "refractive_index_at_589_nm": 3.52, "refractive_index_at_589_nm_by_polarisation": {"at 7° from c": 3.45, "nearly perpendicular to the bc plane": 2.99, "along b": 4.12}, "birefringence_at_long_wavelengths": 5.394, "birefringence_at_589_nm": 1.13, "abbe_number": null, "onset_of_direct_absorption_at_1_per_μm_eV": 0.3, "onset_above_band_gap_eV": 0.1, "onset_of_direct_absorption_at_10_per_μm_eV": 0.42, "direct_absorption_at_589_nm_per_μm": 39, "efficiency_of_an_ideal_solar_cell_0.5_μm_thick_by_direct_absorption_percent": 1.7}, "structure": {"cell": {"a": 14.138, "b": 8.193, "c": 8.411, "beta": 108.42}, "sites": [["Cs", "8f", 0.1714, 0.0897, 0.1633], ["Pb", "4e", 0, 0.7221, 0.25], ["Pb", "8f", 0.0813, 0.4053, 0.4363]], "relaxed_in": "r²SCAN", "starting_structure": "a calculated one from the Alexandria database"}, "ground_state": {"method": "r²SCAN", "program": "dft", "energy_above_hull_meV_per_atom": 40, "magnetic_order": "none"}, "notes_on_the_results": {"notes": ["Every transition is moved up by 0.08 eV, which makes the least direct gap 0.30 eV, as in HSE06. The band gap in HSE06 is 0.21 eV, and without phonons nothing is absorbed between the two.", "The transition across r²SCAN's least direct gap, at a point near k = (0, 0.37, 0), is allowed: its Kane energy 2|p|²/m is 2.68 eV, as a mean over polarisations.", "Some polarisation reaches 1 per μm at 0.30 eV, and at 0.82 eV all of them do, a spread of 0.51 eV. The first polarisation lies along c and the last along b, 90° apart.", "Up to 7 eV, the mean ε₂, smoothed by 0.1 eV, has peaks of 33 at 0.5 eV and 15 at 2.9 eV.", "Light of 589 nm lies above the direct gap, so the index there is the real part of a complex one, which we haven't tested and which can change fast with the wavelength. The mean index doesn't rise from 656 nm to 486, where it is 3.79 and 3.28, so it has no Abbe number.", "The mean indices, the absorption, its onsets and the efficiency are from n and k averaged over the three principal polarisations, whose permittivities are the eigenvalues of the complex tensor. The electronic permittivity is the mean of those eigenvalues in the static limit, and so needn't be the mean index squared. At 589 nm the three polarisations have indices of 2.99, 3.45 and 4.12, and coefficients 4πk/λ of 22, 73 and 22 per μm. The onsets that are given for single polarisations are for linear ones, which needn't be these. Where the polarisations differ much, a real film or powder can be far from their mean, depending on its grains' size and orientation.", "Sunlight (AM1.5G) offers 69.0 mA/cm² above the band gap of 0.21 eV, of which a film 500 nm thick on a mirror, with no reflection at its front, absorbs 68.9 by direct transitions. With only the radiative loss of a perfect absorber with that gap, a film's efficiency would be 1.7%.", "The onsets share the error of HSE06's gap. In our tests on 27 semiconductors to which it gave under 1 eV, HSE06 missed the measured gap by 0.2 eV on average."]}, "run_times": {"this_property": ["HSE06 single point with band energies, 3 runs (10 atoms, 48 k-points, bands at 7 k-points): 29 to 41 s each on 32 vCPUs (Intel Xeon), summing to 1.7 min.", "r²SCAN single point with independent-particle optics (10 atoms, 75 k-points, 136 bands, k·p interpolation between the k-points): 95 s on 4 vCPUs (Intel Xeon).", "r²SCAN single point with independent-particle optics (10 atoms, 75 k-points, 1 k-point for the optics, 15 empty bands): 30 s on 4 vCPUs (Intel Xeon).", "Together these used 62 vCPU-minutes."]}}